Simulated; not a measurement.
{"formula": "PtB2S4O16", "space_group": "P-1", "property": "relaxed structure and formation energy", "method": {"name": "r²SCAN+rVV10", "program": "dft", "known_error": "On layered crystals in our tests, it missed measured formation enthalpies by 0.08 eV per atom and volumes by 1.9% on average. Its competing phases and elements may have used any of our builds. Put on one zero, their energies agreed within 0.13 meV per atom in nine of ten, but about one magnetic run in fifty ended in another state."}, "notes": ["The values with spin–orbit coupling rest on a further run, with no atom moved. All the others leave it out.", "The hull is built from a list of measured and predicted phases of these elements, in the same method. Most of those were relaxed by a learned potential and then loosely by DFT, which in a few left the potential's cell as it was.", "In our tests the cohesive energies of 22 transition metals missed by 0.4 eV per atom on average, and a compound carries its elements' errors in proportion.", "A label such as S1 counts that element's sites, in the structure's order.", "Our list of phases has no other structure of this formula, so none was compared.", "In our tests on compounds of Rh, Ir, Pd, Pt or Au with oxygen or a halogen, the gap in r²SCAN+rVV10 was typically 30 to 50% narrower than HSE06's, which may itself be too wide.", "With spin–orbit coupling a gap in r²SCAN+rVV10 is usually too narrow, so it needn't be nearer the real one than the gap without."], "caution": "Some of these results are doubtful; see the notes after them.", "values": {"formation_energy_eV_per_atom": -1.465, "energy_above_hull_meV_per_atom": 6, "cohesive_energy_eV_per_atom": 4.8, "band_gap_eV": 2.92, "gap_is_direct": true, "least_direct_gap_eV": 2.92, "density_g_per_cm3": 3.53, "volume_Å3_per_atom": 12.3, "magnetic_order": "none", "formation_energy_with_spin_orbit_eV_per_atom": -1.464, "band_gap_with_spin_orbit_eV": 2.71, "least_direct_gap_with_spin_orbit_eV": 2.71, "dimensions_of_bonding": 2, "is_polar": false, "nearest_neighbours_Å": {"S–O": 1.41, "B–O": 1.46, "Pt–O": 2.01}, "neighbours": {"Pt": "4 O (2 at 2.01 and 2 at 2.02 Å) [PtO₄ square]", "B": "4 O (2 at 1.46 and 2 at 1.47 Å)", "S1 and S2": "4 O at 1.41 to 1.55 Å", "O1 and O3": "1 S at 1.48 to 1.49 Å and 1 Pt at 2.01 to 2.02 Å (S–O–Pt 120 to 123°)", "O2, O4, O5 and O6": "1 B at 1.46 to 1.47 Å and 1 S at 1.52 to 1.55 Å (B–O–S 127 to 134°)", "O7 and O8": "1 S at 1.41 Å"}, "lowest_mixture_of_other_formulas": [{"formula": "B2S2O9", "space_group": "C2", "share_of_atoms": 0.565, "formation_energy_eV_per_atom": -1.78, "structure_is_from": "the Materials Project"}, {"formula": "PtSO4", "space_group": "P4_2/m", "share_of_atoms": 0.261, "formation_energy_eV_per_atom": -1.008, "structure_is_from": "OQMD"}, {"formula": "SO3", "space_group": "P2_1/c", "share_of_atoms": 0.174, "formation_energy_eV_per_atom": -1.164, "structure_is_from": "the Materials Project"}], "energy_above_that_mixture_meV_per_atom": 6}, "structure": {"cell": {"a": 5.354, "b": 7.218, "c": 7.866, "alpha": 73.12, "beta": 82.62, "gamma": 98.62}, "sites": [["Pt", "1a", 0, 0, 0], ["B", "2i", 0.0966, 0.2844, 0.4789], ["S", "2i", 0.0713, 0.4258, 0.7651], ["S", "2i", 0.2674, 1.031, 0.3193], ["O", "2i", 0.064, 0.0878, 0.2146], ["O", "2i", 0.1113, 0.4421, 0.3099], ["O", "2i", 0.1184, 0.749, 0.1127], ["O", "2i", 0.1704, 0.8197, 0.4523], ["O", "2i", 0.2068, 0.3709, 0.6076], ["O", "2i", 0.2757, 0.1589, 0.4433], ["O", "2i", 0.2608, 0.515, 0.8416], ["O", "2i", 0.5144, 1.0416, 0.2263]], "relaxed_in": "r²SCAN+rVV10", "before_relaxation": {"source": "a guess, made by putting other elements into another crystal's structure, and relaxing or resizing it with learned potentials", "space_group": "P-1", "cell": {"a": 5.693, "b": 7.3, "c": 8.012, "alpha": 72.91, "beta": 76.09, "gamma": 86.79}, "sites": [["Pt", "1a", 0, 0, 0], ["B", "2i", 0.0814, 0.2717, 0.4727], ["S", "2i", 0.0848, 0.4156, 0.7531], ["S", "2i", 0.2473, 0.9981, 0.3063], ["O", "2i", 0.0512, 0.0753, 0.2138], ["O", "2i", 0.0852, 0.4216, 0.3052], ["O", "2i", 0.091, 0.7282, 0.1139], ["O", "2i", 0.167, 0.7989, 0.44], ["O", "2i", 0.1938, 0.3462, 0.5878], ["O", "2i", 0.2511, 0.123, 0.429], ["O", "2i", 0.2764, 0.4732, 0.8115], ["O", "2i", 0.4811, 0.983, 0.2023]]}}, "notes_on_the_results": {"notes": ["DFT reaches this structure both by itself and after a learned potential has taken the relaxation's first steps. No distortion of lower symmetry was looked for, except any that an order of spins or orbitals brings, so the crystal may be unstable against one.", "The crystal's relaxation moved far from the starting structure.", "Through its 4 O, Pt shares corners with 4 S. Through its 4 O, B shares corners with 4 S. Through its 4 O, each S shares corners with 1 Pt and 2 B.", "The strongest bonds, judged by their lengths, form layers, and the shortest contact between those is O–O at 2.90 Å.", "The formation energy is relative to fcc Pt, α-rhombohedral B, orthorhombic S₈ and O₂ molecules.", "No moments survive from a start with parallel spins.", "The band gap is direct, at the zone-boundary point k = (0.5, 0, 0.5). The valence bands are as high at the zone-boundary point k = (0.5, 0, 0), to within 0.01 eV. Here k is in the reciprocal axes of the conventional cell."]}, "run_times": {"relaxation_and_ground_state": ["The learned potential PET-MAD, first guess at the structure, which DFT may not use (23 atoms): 16 s on 4 vCPUs (AMD EPYC).", "r²SCAN+rVV10 single point, 2 runs (23 atoms, 36 k-points, spin-polarised): 9 to 11 s each on 16 vCPUs (AMD EPYC).", "r²SCAN+rVV10 single point (23 atoms, 30 k-points): 9 s on 4 vCPUs (AMD EPYC).", "r²SCAN+rVV10 relaxation, 5 runs (23 atoms): from 8 s (45 k-points, 2 steps) to 19 s (36 k-points, 11 steps) on 16 vCPUs (AMD EPYC), summing to 64 s.", "r²SCAN+rVV10 single point with band energies, 2 runs (23 atoms, 45 k-points): 11 s (bands at 61 k-points) and 19 s (bands at 151 k-points) on 16 vCPUs (AMD EPYC).", "r²SCAN+rVV10+SOC single point with band energies, 2 runs (23 atoms, 30 k-points): 18 s (bands at 11 k-points) and 20 s (with a search for the band edges over many further k-points) on 16 vCPUs (AMD EPYC).", "Together these used 42 vCPU-minutes."]}}